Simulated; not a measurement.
{"formula": "Ba2SeO5", "space_group": "I4mm", "property": "Seebeck coefficient against doping and temperature", "of": {"carriers": "holes"}, "method": {"name": "Boltzmann equation at a constant relaxation time, on HSE06's bands with spin–orbit coupling, as our own script fitted them to its levels and r²SCAN's", "program": "The DFT code and BoltzTraP2 26.3.1", "known_error": "In our only tests with gaps over 1 eV in r²SCAN, on three oxides and TiCoSb, whose gaps reach 2.2 eV, it fell short of all 14 measured coefficients, typically by a third."}, "notes": ["BoltzTraP2 interpolated the bands from 74 k-points that symmetry leaves distinct, and misses further points near the edges by about 1 meV.", "Each mass is that of one parabolic band with as many holes and the same conductivity or Seebeck coefficient.", "The values without an axis are for grains of all orientations side by side.", "While one sign of carrier conducts, the coefficient depends on how the relaxation time changes with energy, and not on its length. The second set of values has scattering in proportion to the density of states, which in doped crystals missed measurements by more, nearly always falling short, and sometimes had the wrong sign.", "Doping only moves the Fermi level in the static crystal's bands, which is crude at 10²¹ per cm³. Phonon drag and polarons are left out, and whether the crystal can be so doped or so heated isn't calculated.", "The remaining notes are on the crystal's structure and ground state.", "The gap in r²SCAN is typically 20 to 30% too narrow, by our tests."], "caution": "Some of these results are doubtful; see the notes after them.", "values": {"net_doping_per_cm3": [1e+18, 1e+19, 1e+20, 1e+21], "seebeck_coefficient_microvolt_per_K": {"300 K": [727, 529, 334, 160], "600 K": [806, 607, 409, 213], "900 K": [824, 626, 427, 227]}, "seebeck_coefficient_with_scattering_by_density_of_states_microvolt_per_K": {"300 K": [646, 448, 253, 88], "600 K": [759, 561, 364, 178], "900 K": [805, 606, 408, 214]}, "seebeck_coefficient_by_axis_microvolt_per_K": {"a": {"300 K": [731, 533, 338, 164], "600 K": [809, 610, 412, 216], "900 K": [826, 628, 429, 228]}, "c": {"300 K": [683, 485, 288, 100], "600 K": [754, 556, 358, 161], "900 K": [790, 594, 395, 198]}}, "conductivity_over_relaxation_time_1e18_per_ohm_m_s": {"300 K": [0.0045, 0.045, 0.44, 3.8], "600 K": [0.003, 0.03, 0.3, 2.8], "900 K": [0.0023, 0.023, 0.23, 2.2]}, "conductivity_over_relaxation_time_by_axis_1e18_per_ohm_m_s": {"a": {"300 K": [0.0062, 0.061, 0.61, 5.3], "600 K": [0.0043, 0.043, 0.43, 4.0], "900 K": [0.0033, 0.033, 0.33, 3.1]}, "c": {"300 K": [0.0012, 0.012, 0.11, 0.81], "600 K": [0.00053, 0.0053, 0.052, 0.42], "900 K": [0.00033, 0.0033, 0.033, 0.28]}}, "fermi_level_below_the_valence_band_top_eV": {"300 K": [-0.15, -0.09, -0.03, 0.04], "600 K": [-0.38, -0.26, -0.14, -0.01], "900 K": [-0.61, -0.43, -0.25, -0.07]}, "conductivity_mass_in_electron_masses": {"300 K": [6.3, 6.3, 6.4, 7.4], "600 K": [9.3, 9.3, 9.3, 10], "900 K": [12, 12, 12, 13]}, "seebeck_mass_in_electron_masses": {"300 K": [6.1, 6.1, 6.2, 6.7], "600 K": [5.6, 5.6, 5.6, 5.4], "900 K": [4.3, 4.3, 4.3, 4.0]}, "highest_power_factor_over_relaxation_time_1e10_W_per_m_K2_s": {"300 K": 9.8, "600 K": 13, "900 K": 11}, "doping_at_that_power_factor_per_cm3": {"300 K": 1e+21, "600 K": 1e+21, "900 K": 1e+21}, "seebeck_coefficient_at_that_power_factor_microvolt_per_K": {"300 K": 160, "600 K": 213, "900 K": 227}, "gap_of_these_bands_eV": 3.86}, "structure": {"cell": {"a": 5.99, "c": 7.648}, "sites": [["Ba", "4b", 0, 0.5, 0], ["Se", "2a", 0, 0, 0.2294], ["O", "2a", 0, 0, 0.0107], ["O", "8c", 0.2044, 0.2044, 0.2781]], "relaxed_in": "r²SCAN", "starting_structure": "a calculated one from the Alexandria database"}, "ground_state": {"method": "r²SCAN", "program": "dft", "energy_above_hull_meV_per_atom": 28, "magnetic_order": "none"}, "notes_on_the_results": {"notes": ["The holes are so heavy that they may hop rather than move in bands, which the calculation assumes.", "The bands are r²SCAN's, corrected by a fit to HSE06's own levels at 42 k-points. Near the edges the fit misses a point that is left out of it by about 2 meV, on average.", "The bands have a gap of 3.86 eV, against a gap of 2.60 eV in r²SCAN with spin–orbit coupling.", "Within 0.3 eV of their top, the valence bands have maxima at Γ (one valley).", "The highest power factor is sought among the dopings of 10¹⁷ to 10²¹ per cm³ that give the coefficient the carriers' own sign, and leave the Fermi level within 0.5 eV of the gap. At 300, 600 and 900 K it is still rising at one of those limits."]}, "run_times": {"this_property": ["r²SCAN+SOC single point with band energies, 2 runs (8 atoms, 75 k-points): 12 s (bands at 40 k-points) and 14 s (bands at 43 k-points) on 16 vCPUs (Intel Xeon).", "r²SCAN+SOC single point with band energies, 4 runs (8 atoms, 75 k-points): from 12 s (bands at 3 k-points) to 17 s (bands at 12 k-points) on 4 vCPUs (Intel Xeon), summing to 56 s.", "Gaussian-process model of a hybrid's correction to the bands, 3 runs: 1 to 2 s each on 4 vCPUs (Intel Xeon), summing to 5 s.", "HSE06+SOC single point with band energies, 2 runs (8 atoms, 75 k-points, light settings): 1.7 min (bands at 12 k-points) and 1.9 min (bands at 18 k-points) on 16 vCPUs (Intel Xeon).", "BoltzTraP2, band interpolation and Boltzmann transport (8 atoms, 14 bands, 74 irreducible k-points): 9 s on 4 vCPUs (Intel Xeon).", "BoltzTraP2, band interpolation and search for valleys (8 atoms, 14 bands, 74 irreducible k-points): 3 s on 4 vCPUs (Intel Xeon).", "Together these used 69 vCPU-minutes."]}}